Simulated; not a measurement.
{"property": "capture of carriers at a defect's level", "host": "wurtzite AlN", "formula": "AlN", "space_group": "P6_3mc", "defect": "P on a site of N", "symbol": "P_N", "level": "(+3/+2)", "series": ["Capture at the levels of P_N in wurtzite AlN", "Capture at the (+3/+2) level of P_N in wurtzite AlN, alone and with a neighbouring defect", "Capture at the (+3/+2) level of defects on a site of N in wurtzite AlN", "Capture at the (+3/+2) level of P on an anion's site, in several hosts"], "method": "Every value is calculated by DFT, and not measured, in our plane-wave PAW DFT code. Each is under its method's name: the screened hybrid HSE06; DD-r²SCAN, which is r²SCAN with a share of 1/ε∞ = 0.236 of unscreened exact exchange; the middle-range hybrid HISS; or plain r²SCAN, whose gap is too narrow. The cell has 160 sites, on r²SCAN's lattice, with one mean-value k-point and smooth cutoffs centred on 480 eV (HSE06 and HISS) and 510 eV (DD-r²SCAN and r²SCAN). Each charge's start came from a search of many sites, shapes and spins in r²SCAN and HSE06. HSE06 relaxed those starts. To find two states that a downhill path joins, one charge's structure is then given the other charge and relaxed. Each method relaxed both states at those spins, and followed each along the line through the minima, with closed shells kept unpolarised. Lower electronic states were searched for at both minima's structures, and not at the other points. The points take a looser SCF tolerance than the default, which moved a test's energy by under 0.2 meV. Where the carrier leaves its orbital on the defect, the difference of the two curves is extended as a straight line. Levels have Kumagai and Oba's correction (Phys. Rev. B 89, 195205), and count from that method's own band edges. The ions beyond the cell are added, as a second vibration that a point charge displaces, to the relaxation energies, Huang–Rhys factors, light, barriers and cross-sections. Cross-sections follow Alkauskas, Yan and Van de Walle (Phys. Rev. B 90, 075202), on each method's anharmonic curves. All take HSE06's electron–phonon coupling with the bands within 26 meV of the edge, uncorrected for the cell's charge, and a point charge's Sommerfeld factor at HSE06's harmonic mean mass. That analysis is by our own code. There is no spin–orbit coupling, dispersion term, vibrational entropy or narrowing of the gap by vibrations.", "lab_check": {"result": "This kind missed most of the marks that were set before it was compared with measurements. Only its levels passed. The figures are HSE06's, mostly for Si, Ge and GaN, and no gate oxide or silicon nitride was checked.", "levels": "Passed in HSE06 and DD-r²SCAN, and missed in the other two. 55 of 57 were found, and missed by 0.13 eV on average (10% of the gap), and by up to 0.67. DD-r²SCAN's missed by 0.13, HISS's by 0.18 and r²SCAN's by 0.28. Differences within a host missed by 0.14 eV, which is 90% of their mean size, though those over 0.2 eV had the right sign in 93% of pairs. The only three in oxides (Ga₂O₃ and ZnO) were all about 0.4 eV too shallow (34 to 71% of their depth). HSE06's gaps of GaN and AlN are 8% too narrow, and the other hybrids' 5 to 16% too wide. Oxides' gaps may be further off.", "relaxation_energies": "Missed. 20 were too large by 0.17 eV on average (53% of the measured mean), as an offset and not a factor, and the other hybrids' were larger still. In GaN about 0.07 eV of that comes from how the measured ones are defined. Changes within a host were good to 28%, and those over 0.1 eV had the right sign in 96% of pairs. Ten phonon energies were 37% too low, largely as they leave out the ions beyond the cell.", "light": "Missed. All 16 energies were too low, by 0.45 eV on average (17%; DD-r²SCAN's missed by 12% and HISS's by 11%) and by up to 1.3 in ZnO, though changes over 0.2 eV within a host all had the right sign. Ten widths in GaN were within 11% on average, but their order was unreliable.", "cross_sections": "Missed badly. 30 of 44 got a value. The 16 that release under three times their relaxation energy were off by a median factor of 10, and by up to 10⁵. The other 14 were off by a median factor of about 6,000, and by up to 10¹⁰ or more, nearly all too low, as were all 7 at attractive centres.", "barriers": "Missed. The cross-sections' own had a value for only 11, which missed by 0.02 eV on average, or as much as their size. Of the 16 classical barriers on the curves, 8 were under 0.1 eV, and the rest were 0.12 to 2.3 eV. So a high barrier or a small cross-section here doesn't show that the real capture is slow."}, "known_error": "A random sample, of 69 levels of 25 defects, was repeated in HSE06 in a cell about twice as large, at one k-point. In gaps over 2 eV the levels moved by 0.3% of the gap on average, the relaxation energies by 1.5% of their mean and the barriers by 5% of theirs. In narrower gaps those were 1.3%, 7% and 27%, the last mostly in a few cases. Cross-sections typically moved under twofold, but at worst by over 10⁵ (in Ge). By the later, fuller set of those repeats, about one in nine distances between the minima, and one in seven Huang–Rhys factors, moved by 10% or more. Searching 26 crossings in all coordinates changed their barriers by about 20% of their mean, and lowered 5 by over 0.1 eV. In a small cell, VASP's HSE06 repeated 172 sums of the two relaxation energies to 0.3% of their mean in the wider gaps, and to 0.5% in the narrower. In one more it ended in another electronic state, and was 55% higher. A barrier that rests on an extended curve is rough. Searching 47 defects again, with three times the random moves, found a state that was over 0.1 eV lower at 5 of their 154 stable charges (3%), all in oxides.", "definitions": "Q is the mass-weighted distance along the straight line from the higher charge's minimum (x = 0) to the lower's (x = 1). A charge's relaxation energy is its energy at the other's structure above its own minimum. Its phonon energy is from the cell's curvature along Q about that minimum, and its Huang–Rhys factor counts the phonons in its relaxation. A barrier on the curves is the least classical energy at which the two states meet, with the carrier at its band's edge. Tunnelling or a crossing off the line can make a real activation energy far lower, and a repulsive centre's field adds to it. Marcus's is (released − λ)²/4λ, for the mean relaxation energy λ, where the two are within twofold. A capture is inverted if it releases more than the final charge's relaxation energy. Light's energies are vertical ones, between the level and that band's edge. They're given where they lie in the gap and both charges keep the carrier on the defect, and don't show that it glows. A width is at half height, for a Gaussian. It takes one vibration along the line for all those in the cell, and so is narrower than they would give wherever soft and stiff ones both take part. A cross-section is for direct capture by many phonons alone, into one final structure, and is the coefficient over √(3kT/m), with the density-of-states mass. It leaves out capture through excited or hydrogen-like states, other vibrations, Auger capture and light, so a real one can be far larger. The carrier is taken to be in its band, though many oxides trap holes by themselves. A host's atom between the sites, with an empty site beside it, has sometimes just swung aside by about 1 Å, with its bonds whole. A small v is a vacancy.", "notes_with_values_in_HSE06_unless_they_name_another_method": ["Some of these results are doubtful; see the notes after them."], "band_gap_eV": {"HSE06": 5.59, "DD-r²SCAN": 6.65, "HISS": 6.62, "r²SCAN": 4.91}, "level_above_valence_band_eV": {"HSE06": 0.27, "DD-r²SCAN": 0.75, "HISS": 0.66, "r²SCAN": -0.16}, "distance_between_the_minima_u½Å": {"HSE06": 1.36, "DD-r²SCAN": 1.4, "HISS": 1.42, "r²SCAN": 1.3}, "longest_move_of_an_atom_Å": {"HSE06": 0.14, "DD-r²SCAN": 0.15, "HISS": 0.15, "r²SCAN": 0.13}, "part_of_each_relaxation_energy_from_ions_beyond_the_cell_eV": 0.2, "states": [{"charge": 3, "net_spin_μB": 1, "structure_in_HSE06": "One P lies 0.63 Å from a 4-fold site of N, with 1 N at 1.78 Å and 4 Al at 2.22 to 2.50 Å. Of the host's other atoms, these have drawn together: Al–N from 3.08 to 2.17 Å, Al–Al from 3.07 to 2.55 Å, Al–Al from 3.07 to 2.55 Å and Al–N from 3.08 to 2.02 Å. Of the host's other atoms, these have drawn apart: Al–N from 1.90 to 3.22 Å.", "relaxation_energy_eV": {"HSE06": 0.77, "DD-r²SCAN": 0.84, "HISS": 0.89, "r²SCAN": 0.65}, "phonon_energy_meV": {"HSE06": 51, "DD-r²SCAN": 53, "HISS": 54, "r²SCAN": 50}, "Huang_Rhys_factor": {"HSE06": 13.0, "DD-r²SCAN": 14.0, "HISS": 15.0, "r²SCAN": 11.0}}, {"charge": 2, "net_spin_μB": 0, "structure_in_HSE06": "One P lies 0.49 Å from a 4-fold site of N, with 1 N at 1.90 Å and 4 Al at 2.20 to 2.42 Å. Of the host's other atoms, these have drawn together: Al–N from 3.08 to 2.20 Å and Al–N from 3.08 to 2.08 Å. Of the host's other atoms, these have drawn apart: Al–N from 1.90 to 3.21 Å.", "relaxation_energy_eV": {"HSE06": 0.87, "DD-r²SCAN": 0.93, "HISS": 0.98, "r²SCAN": 0.8}, "phonon_energy_meV": {"HSE06": 56, "DD-r²SCAN": 57, "HISS": 58, "r²SCAN": 55}, "Huang_Rhys_factor": {"HSE06": 14.0, "DD-r²SCAN": 15.0, "HISS": 15.0, "r²SCAN": 13.0}}], "electron_capture": {"reaction": "P_N(+3) + e⁻ → P_N(+2)", "centre": "attractive", "energy_released_eV": {"HSE06": 5.33, "DD-r²SCAN": 5.9, "HISS": 5.95, "r²SCAN": 5.07}, "barrier_on_the_curves_eV": {"HSE06": "over 2.5", "DD-r²SCAN": "over 2.5", "HISS": "over 2.5", "r²SCAN": "over 2.5"}, "Marcus's_barrier_eV": {"HSE06": "over 2.5", "DD-r²SCAN": "over 2.5", "HISS": "over 2.5", "r²SCAN": "over 2.5"}, "emitted_light_eV": {"HSE06": 4.46, "DD-r²SCAN": 4.96, "HISS": 4.97, "r²SCAN": 4.27}, "its_width_at_0_K_eV": {"HSE06": 0.58, "DD-r²SCAN": 0.6, "HISS": 0.61, "r²SCAN": 0.56}, "doubts_on_the_cross_section": "In HSE06 the capture releases over three times its relaxation energy, where one vibration gives far too little, and other routes usually take over. The coupling along the line is very weak, as it is where symmetry forbids it, so other vibrations, or a band just past the edge, may carry the capture. An attractive centre often captures much faster through its hydrogen-like states.", "direct_multiphonon_cross_section_at_300_K_cm²": {"HSE06": "under 1e-24", "DD-r²SCAN": "under 1e-24", "HISS": "under 1e-24", "r²SCAN": "under 1e-24"}, "in_HSE06": {"coupling_eV_per_u½Å": 0.0001, "coupling_taken_at": "P_N(+2)", "Sommerfeld_factor_at_300_K": 33.0}}, "hole_capture": {"reaction": "P_N(+2) + h⁺ → P_N(+3)", "centre": "repulsive", "energy_released_eV": {"HSE06": 0.27, "DD-r²SCAN": 0.75, "HISS": 0.66, "r²SCAN": -0.16}, "barrier_on_the_curves_eV": {"HSE06": 0.09, "DD-r²SCAN": 0.0, "HISS": 0.02}, "Marcus's_barrier_eV": {"HSE06": 0.09, "DD-r²SCAN": 0.01, "HISS": 0.02, "r²SCAN": 0.27}, "absorbed_light_that_frees_the_carrier_eV": {"HSE06": 1.14, "DD-r²SCAN": 1.68, "HISS": 1.65, "r²SCAN": 0.63}, "doubts_on_the_cross_section": "With the coupling at P_N(+2) instead, HSE06 gives 1.4e-23 cm². A point charge overstates the repulsion of so heavy or weakly screened a carrier.", "direct_multiphonon_cross_section_at_300_K_cm²": {"HSE06": "under 1e-24", "DD-r²SCAN": 6e-24, "HISS": 3.8e-24, "r²SCAN": "under 1e-24"}, "in_HSE06": {"coupling_eV_per_u½Å": 0.0005, "coupling_taken_at": "P_N(+3)", "Sommerfeld_factor_at_300_K": 4.3e-06}}, "agreement_between_methods": {"the_level_lies": {"in the gap's lower half": "HSE06, DD-r²SCAN and HISS", "outside the gap": "r²SCAN"}, "the_lower_barrier_on_the_curves_is": {"the hole's": "HSE06, DD-r²SCAN, HISS and r²SCAN"}, "the_electron's_capture_is": {"inverted": "HSE06, DD-r²SCAN, HISS and r²SCAN"}, "the_hole's_capture_is": {"not inverted": "HSE06, DD-r²SCAN, HISS and r²SCAN"}, "range_of_λ_among_the_hybrids_as_percent_of_its_mean": 14}, "atoms_in_HSE06": {"orbital_that_takes_the_carrier": "By Löwdin's projections at x = 0.5 and one k-point, which can make like atoms differ, it has 48% on P1 (mostly p), 7% on N3 (mostly p), 7% on N2 (mostly p), 6% on Al4 (mostly p) and 5% on Al3 (mostly p), and 4% on the half of the atoms that is furthest from the defect.", "bonds_and_near_distances_that_change_most_Å_from_+3_to_+2": ["Al4–P1 2.502 → 2.329", "Al3–P1 2.495 → 2.332", "N1–P1 1.780 → 1.904", "Al2–N4 2.021 → 2.084", "Al6–N3 1.915 → 1.869", "N2–Al5 1.915 → 1.870"], "columns": "atom | place at x = 0, in Å from the defect's middle | move to x = 1, in Å | moments at x = 0 and 1, in μB | Bader charges likewise", "nearest_atoms": ["P1 | 0.00 0.00 0.00 | 0.10 -0.05 0.08 | 0.46 0.00 | -0.45 -1.12", "N1 | -0.90 0.53 -1.44 | -0.01 0.01 0.02 | 0.06 0.00 | -2.22 -2.17", "Al1 | -1.56 0.92 1.28 | 0.05 -0.04 -0.03 | 0.02 0.00 | 2.44 2.44", "Al2 | 0.49 -0.28 -2.37 | 0.00 0.01 0.07 | 0.01 0.00 | 2.48 2.48", "Al3 | 0.36 -2.22 1.07 | -0.06 0.05 -0.05 | 0.06 0.00 | 2.43 2.44", "Al4 | 2.10 0.82 1.08 | -0.07 0.02 -0.06 | 0.06 0.00 | 2.43 2.44", "N2 | -1.22 -2.90 0.43 | -0.04 -0.06 0.01 | 0.07 0.00 | -2.44 -2.48", "N3 | 1.90 2.52 0.43 | 0.04 0.06 0.00 | 0.07 0.00 | -2.44 -2.48", "N4 | 0.41 -0.23 -4.38 | 0.00 0.00 0.00 | 0.00 0.00 | -2.52 -2.52", "Al5 | -1.20 -4.72 1.03 | -0.01 -0.02 0.00 | 0.01 0.00 | 2.48 2.49", "Al6 | 3.48 3.40 1.04 | 0.01 0.02 0.00 | 0.01 0.00 | 2.48 2.49"]}, "curves_in_HSE06": {"columns": "x | Q in u½Å | the cell's energy in eV above its own minimum, of P_N(+3) | of P_N(+2). Brackets mark a point that the curve leaves out, as one charge's electrons are changing their state there or before it, and a dash one that wasn't obtained.", "points": ["-2.04 | -2.78 | 2.613 | 5.947", "-1.51 | -2.06 | 1.409 | 4.086", "-1.00 | -1.37 | 0.606 | 2.612", "-0.49 | -0.67 | 0.144 | 1.466", "0.00 | 0.00 | 0.000 | 0.668", "0.25 | 0.34 | 0.036 | 0.379", "0.50 | 0.68 | 0.145 | 0.170", "0.75 | 1.02 | 0.322 | 0.043", "1.00 | 1.36 | 0.567 | 0.000", "1.45 | 1.98 | (1.113) | 0.144", "1.92 | 2.62 | – | 0.607", "2.39 | 3.26 | – | 1.406", "2.88 | 3.92 | – | 2.605"]}, "host_crystal": {"primitive_cell_Å": ["3.1071 0.0000 0.0000", "-1.5536 2.6908 0.0000", "0.0000 0.0000 4.9789"], "supercell_matrix": [[-4, 0, 0], [1, -2, 2], [2, 5, 0]], "nearest_image_Å": 12.4, "means_over_directions_in_r²SCAN": {"optical_permittivity": 4.24, "static_permittivity": 8.23, "mean_longitudinal_optical_phonon_meV": 113}, "masses_of_one_band_and_valley_in_HSE06": {"electron": {"density_of_states": 0.3, "harmonic_mean": 0.3}, "hole": {"density_of_states": 1.6, "harmonic_mean": 0.64}}}, "notes_on_the_results": {"notes_with_values_in_HSE06_unless_they_name_another_method": ["The search for starts, in HSE06 or r²SCAN, met a state a little under its own lowest P_N(+3), at this charge or another, in which the host had rearranged further or another defect had formed. That state wasn't taken as a start.", "In r²SCAN the level lies outside the gap, so one of the two charges would give up its carrier to a band."]}, "run_times": ["HSE06 relaxation and search for lower electronic states in our DFT code, 3 runs (160 atoms): 15 to 19 s each on one H100.", "HSE06 in our DFT code: both charges' relaxations, the points of both curves, and the searches for lower electronic states (160 atoms): 101 s on one H100.", "HSE06 relaxation of the perfect supercell, and band edges in the primitive cell, in our DFT code (160 atoms): 16 s on one H200.", "HSE06 electron–phonon couplings with the band edges in our DFT code (160 atoms): 89 s on one H100.", "DD-r²SCAN in our DFT code: both charges' relaxations, the points of both curves, and the searches for lower electronic states (160 atoms): 134 s on one H100.", "DD-r²SCAN relaxation of the perfect supercell, and band edges in the primitive cell, in our DFT code (160 atoms): 17 s on one H200.", "HISS in our DFT code: both charges' relaxations, the points of both curves, and the searches for lower electronic states (160 atoms): 179 s on one H100.", "HISS relaxation of the perfect supercell, and band edges in the primitive cell, in our DFT code (160 atoms): 34 s on one H200.", "r²SCAN in our DFT code: both charges' relaxations, the points of both curves, and the searches for lower electronic states (160 atoms): 448 s on 32 vCPUs (AMD EPYC 9755).", "r²SCAN relaxation of the perfect supercell, and band edges in the primitive cell, in our DFT code (160 atoms): 12 s on one H200."]}